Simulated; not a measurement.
{"step": "CH2OH* → CHOH* + H*", "face": "θ-CuAl₂(101)", "about": "Part of a network of reactions for the thermal atomic layer deposition of CuAl2 on itself. The slab was cut from the crystal at rev-vdW-DF2's lattice (a = 6.044, c = 4.870 Å), and is 6.3 Å thick, with its lowest 42% of atoms held and Al and Cu outermost. In rev-vdW-DF2 its surface energy is 20% above that of the lowest face that was tried, (001), at chemical potentials midway between those of the film's equilibria with its two neighbouring solids. In rev-vdW-DF2's tests of this slab with Cl, CO and an adatom, a finer k-mesh than the energies' moved an energy of adsorption by up to 0.03 eV (2.5%), a wider cell (where the site was the same) by 0.01 eV (1.1%), and more held layers by 0.11 eV (10.4%), where the percentages are of those energies' mean size. By rev-vdW-DF2's static energies this ending would take up more Al even at the film's Al-poor limit, so a lone fragment here binds to a face that would probably be partly covered. The film is taken to be this form of the crystal, though it may grow in another, or be amorphous.", "method": "Plane-wave PAW DFT in our DFT code. rev-vdW-DF2 made the structures and vibrations, from starts that learned potentials proposed, and r²SCAN+rVV10, optB88-vdW and RPBE are single points on those structures. optB88-vdW is close kin to rev-vdW-DF2, so their agreement shows little, and RPBE has no dispersion, so it binds large fragments too weakly. A star marks what is adsorbed. Each fragment is alone in its cell on a clean face, where a film that grows is crowded and rough. Energies are electronic, with no zero-point energy unless they say so. The slab is Al48Cu24, with its lowest 30 atoms held, in a cell of 1.41 nm² by 22.5 Å, with a dipole correction. Its k-mesh is 2×2 shifted for structures and 3×3 shifted for energies, which are extrapolated from a Gaussian smearing of 0.2 eV. Each energy had a search for lower electronic states. rev-vdW-DF2's also tested for a magnet, and the other methods have spin only where it found one. Wavenumbers are with the slab held still, so by the reduced mass the stretch of a bond to one of its atoms is too low, by up to about half where that atom is much the lighter. Reactants and products are each at their lowest found, and apart, from runs that aren't among those timed here. Atoms count as bonded within 1.22 times the sum of their covalent radii plus 0.1 Å, and hollows of different stacking aren't told apart.", "search": "The learned potential PET-MAD began 18 scans and 40 guesses with the bonds half made, and refined the lowest, which it also tried at 24 other places. Another learned potential climbed from 32 copies of the lowest tops. DFT tried 4 of the lowest paths, and a lower one may exist. Moves between sites and conformers are taken to be faster than the step. One calculator jumped between all these structures, which is the likely cause of any warning on its trajectory's energy.", "known_errors": ["Against 15 barriers of small molecules on Ru, Rh, Ir and NiAl, derived from measurements (three are those of functionals that match molecular beams, one of them RPBE), the mean absolute error was 0.41 eV (46% of the mean size) in rev-vdW-DF2, 0.50 (55%) in r²SCAN+rVV10, 0.35 (39%) in optB88-vdW and 0.16 (18%) in RPBE. On average rev-vdW-DF2 put the 7 from the gas 0.56 eV (77%) too low, the 5 splittings on the surface 0.29 eV (31%) too low and the 3 recombinations 0.28 eV (22%) too high. In rev-vdW-DF2, 29 differences between them of over 0.2 eV (0.87 on average) were 58% off, and 86% had the right sign. So rev-vdW-DF2 missed our pass mark (0.2 eV and 25%, with differences under 50% off and 85% right in sign). RPBE met it. Trends between faces are barely tested. No measured case had a halogen, a precursor or a large ligand, or was on Mo or a silicide.", "A random 162 steps were searched again on PET-MAD alone, about three times as hard and from another seed. In rev-vdW-DF2 its top was over 0.1 eV lower (about 14% of a typical barrier) in 24, and that much higher in 11. Only 10 of the lower ones were converged saddles that lead to the products, and those were at most 0.5 eV lower.", "As a test of the program alone, VASP made r²SCAN+rVV10 single points on the same structures for 1099 steps of smaller fragments without spin. Its barriers differed from our DFT code's by a mean 0.004 eV (0.6% of their mean size), and by at most 0.03."], "outcome": "The top is a saddle that was converged on DFT's forces, with a negative curvature along its mode. DFT relaxations from its two sides gave the structures before and after it. Those could stop at 0.05 eV/Å, so either may be a shelf and no true minimum.", "top_above_the_reactants_eV": {"rev-vdW-DF2": 1.34, "r²SCAN+rVV10": 1.29, "optB88-vdW": 1.43, "RPBE": 1.43, "range": "0.14 eV, 10% of their mean size (0.14 eV without RPBE)"}, "reaction_energy_eV": {"rev-vdW-DF2": 0.55, "r²SCAN+rVV10": 0.48, "optB88-vdW": 0.58, "RPBE": 0.61, "range": "0.13 eV, 23% of their mean size (0.10 eV without RPBE)", "signs": "agree"}, "rates": {"about": "By transition-state theory, at kT/h over the highest in free energy of the top and the two sides, with no tunnelling, diffusion or count of equivalent paths. Where two fragments meet, a constant is per site, and is to be multiplied by both coverages. The adsorbate's atoms vibrate harmonically on a rigid slab, with imaginary modes and those under 50 cm⁻¹ raised to that, which understates the entropy of what is loosely bound.", "°C": [200, 300, 400], "forward": {"rev-vdW-DF2_zero_point_change_to_the_top_eV": -0.15, "rev-vdW-DF2_prefactor_over_the_top_at_300_°C_per_s": "2.1e+12", "log10_rate_constant_per_s": {"rev-vdW-DF2": [-0.4, 1.9, 3.5], "r²SCAN+rVV10": [0.2, 2.4, 3.9], "optB88-vdW": [-1.3, 1.1, 2.8], "RPBE": [-1.4, 1.1, 2.8], "range": [1.6, 1.3, 1.1], "range_without_RPBE": [1.5, 1.3, 1.1]}}, "backward": {"rev-vdW-DF2_zero_point_change_to_the_top_eV": -0.02, "rev-vdW-DF2_prefactor_over_the_top_at_300_°C_per_s": "9.1e+12", "log10_rate_constant_per_s": {"rev-vdW-DF2": [4.7, 6.2, 7.2], "r²SCAN+rVV10": [4.5, 6.0, 7.1], "optB88-vdW": [4.1, 5.6, 6.8], "RPBE": [4.4, 5.9, 7.0], "range": [0.6, 0.6, 0.4], "range_without_RPBE": [0.6, 0.6, 0.4]}}}, "in_rev-vdW-DF2": {"apart": {"CH2OH*": "C to 1 Al; O to 1 Al", "CHOH*": "C to 1 Al and 1 Cu; O to 1 Al", "H*": "H to 1 Al and 1 Cu"}, "along_the_path": {"before": {"eV_against_the_top_on_the_structures_mesh": -1.34, "parting_C1–H3_Å": 1.1, "bonded": "C to 1 Al; O to 1 Al"}, "top": {"eV_against_the_top_on_the_structures_mesh": 0.0, "parting_C1–H3_Å": 1.78, "bonded": "C to 1 Al and 1 Cu; H to 1 Cu; O to 1 Al"}, "after": {"eV_against_the_top_on_the_structures_mesh": -0.32, "parting_C1–H3_Å": 2.54, "bonded": "C to 1 Al and 1 Cu; H to 1 Al and 1 Cu; O to 1 Al"}}, "at_the_top": {"bonds_to_the_slab_Å": {"C1–Al(s)": [2.01], "C1–Cu(s)": [2.09], "H3–Cu(s)": [1.55], "O4–Al(s)": [2.0]}, "own_bonds_Å": {"C1–H2": 1.1, "C1–O4": 1.49, "O4–H5": 0.98}, "bader_charge_e": -1.23, "bader_charges_e": {"C1": -0.44, "H2": 0.05, "H3": -0.2, "O4": -1.2, "H5": 0.56}, "work_function_eV": {"clean": 4.6, "with_it": 4.32}, "d_band_centre_of_the_bonded_atoms_when_clean_eV": -3.3, "largest_move_of_a_slab_atom_Å": 0.19, "wavenumbers_cm-1": "966i 171 223 303 377 504 543 640 802 833 1101 1211 1660 3017 3459", "structure_Å": "C1 0.00 0.00 1.26; H2 -0.27 -0.26 2.29; H3 0.72 -1.62 1.07; O4 1.40 0.53 1.27; H5 1.43 1.46 1.59; Cu(s) 0.04 -1.38 -0.30; Al(s) -1.21 0.94 -0.03; Al(s) 2.17 0.43 -0.57"}}, "run_times": ["a search for a fragment's poses with the learned potential PET-MAD (77 atoms): 197 s on 16 vCPUs (AMD EPYC).", "a search for a step's saddles with the learned potential PET-MAD (77 atoms): 591 s on 16 vCPUs (Intel Xeon).", "rev-vdW-DF2 search for a saddle and its ends in our DFT code, with the learned potential PET-MAD choosing the steps, 2 runs (77 atoms): 996 to 1,285 s each on 16 vCPUs (Intel Xeon).", "rev-vdW-DF2 relaxation of a slab in our DFT code (72 atoms): 53 s on 16 vCPUs (Intel Xeon).", "rev-vdW-DF2 single point on a slab in our DFT code, with a search for lower electronic states, 3 runs (72 to 77 atoms): 18 to 276 s each on 16 vCPUs (AMD EPYC, Intel Xeon).", "r²SCAN+rVV10 single point on a slab in our DFT code, with a search for lower electronic states, 2 runs (72 to 77 atoms): 131 to 152 s each on 16 vCPUs (AMD EPYC, Intel Xeon).", "optB88-vdW single point on a slab in our DFT code, with a search for lower electronic states, 2 runs (72 to 77 atoms): 28 to 50 s each on 16 vCPUs (AMD EPYC).", "RPBE single point on a slab in our DFT code, with a search for lower electronic states, 2 runs (72 to 77 atoms): 21 to 31 s each on 16 vCPUs (AMD EPYC).", "searches for saddles and their ends with a learned potential, and not DFT (77 atoms): 12 s on one shared H100.", "rev-vdW-DF2 force constants of an adsorbate by finite differences in our DFT code (77 atoms): 601 s on 16 vCPUs (Intel Xeon)."]}